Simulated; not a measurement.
{"formula": "SrTiO3", "space_group": "Pm-3m", "property": "band gap's change with temperature", "method": {"name": "the non-adiabatic theory of Allen, Heine and Cardona, with r²SCAN's electrons and harmonic phonons from displaced atoms in a supercell", "program": "VASP 6.6.1, with our DFT code for the Born charges and the electronic permittivity; phonopy 4.13.0 to test the phonons; and our own scripts for the force constants", "known_error": "In our tests on tetrahedral group IV, III–V and II–VI semiconductors, 12 slopes near 300 K were typically 12% off measurement, mostly too gentle, and 15 zero-point shifts 40% off (most against the values in Miglio et al., arXiv:2011.12765), mostly too large in size, but other crystals may err far more: in LiH the method missed nearly all of the gap's measured fall from 0 to 300 K."}, "notes": ["The remaining notes are on the crystal's structure and ground state.", "The gap in r²SCAN is typically 20 to 30% too narrow, by our tests."], "structure": {"cell": {"a": 3.907}, "sites": [["Sr", "1a", 0, 0, 0], ["Ti", "1b", 0.5, 0.5, 0.5], ["O", "3c", 0, 0.5, 0.5]], "relaxed_in": "r²SCAN", "starting_structure": "a measured one from the Crystallography Open Database"}, "values": {"slope_at_300_K_meV_per_K": null, "zero_point_shift_meV": null, "shift_at_300_K_meV": null}, "measured": ["The measured band gap is 3.25 eV, at an unstated temperature, taken here to be of the form with space group Pm-3m (quoted by Ricca and Aschauer, arXiv:2202.01073, 2022).", "The measured zero-point shift of the gap is −336 meV, from extrapolating the gap's dependence on temperature (quoted by Miglio et al., arXiv:2011.12765, 2020).", "A measured gap includes the effects of vibrations and of spin–orbit coupling, which usually narrow it, and an optical one is lower again by the exciton's binding. Where the gap is indirect, a value that isn't said to be direct or indirect may be the lowest direct gap."], "ground_state": {"method": "r²SCAN", "program": "our DFT code", "energy_above_hull_meV_per_atom": 0, "band_gap_eV": 2.26, "magnetic_order": "none"}, "notes_on_the_results": {"notes": ["No shift is given. In r²SCAN it has an imaginary phonon, of 8i meV, away from Γ, so there are no harmonic vibrations to average over. Anharmonicity, which is left out, may still hold a warm crystal in this structure."]}, "run_times": {"this_property": ["Our DFT code, r²SCAN single point (5 atoms, 256 k-points): 2 s on 4 vCPUs (AMD EPYC).", "Our DFT code, r²SCAN DFPT permittivity and Born charges with their ground state (5 atoms, 256 k-points, 256-point k-mesh for the field's response in a reduced basis): 34 s on 4 vCPUs (Intel Xeon).", "The learned potential PET-OMAD, relaxation, and quasi-harmonic phonons in supercells (5-atom unit cell): 34 s on 4 vCPUs (Intel Xeon).", "The learned potential PET-MAD, relaxation, and quasi-harmonic phonons in supercells (5-atom unit cell): 52 s on 4 vCPUs (Intel Xeon)."]}}